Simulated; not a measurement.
{"subject": "Diffusion of one V adatom on Si(111), with one Cl on each top Si atom", "series": ["Adatoms on Si(111), with one Cl on each top Si atom, in which the adatom changes"], "substrate": "The cell has Cl₉H₉Si₅₄ and one adatom, in 11.53 × 11.53 Å at 120°, and is 26.1 Å high. The slab was cut from the bulk crystal, with 3 bilayers and an H-capped back. The lowest bilayer and its H are held. Its lattice constants are r²SCAN+rVV10's. The clean slab was relaxed in each semilocal method, also from one random shake, which found nothing lower by over 0.02 eV.", "method": {"r²SCAN+rVV10": "Plane-wave PAW in the DFT code, with a cutoff of 510 eV (the middle of a smooth one), 2 × 2 k-points centred on Γ, Gaussian smearing of 0.01 eV extrapolated to zero, and a dipole correction. Spin is collinear, with a free moment. Each site and saddle is converged to 0.03 eV/Å on DFT's own forces, and each saddle's DFT curvature along its path is negative or nearly zero, unless a doubt says otherwise. Forces had an SCF tolerance of 1e-6 eV an atom, which is looser than the default. Each energy had the default, and the program's search for lower electronic states.", "rev-vdW-DF2": "Converged in the same way in the same cell, with a cutoff of 510 eV. Its points began at r²SCAN+rVV10's, and it had no search of its own for other sites or paths.", "PBEsol": "Converged in the same way in the same cell, with a cutoff of 510 eV. Its points began at r²SCAN+rVV10's, and it had no search of its own for other sites or paths.", "HSE06+D3(BJ)": "Single points on r²SCAN+rVV10's structures, at 510 eV, with the search for lower electronic states. D3 has its published weights, under which its coefficients can jump along a path, so the barriers are HSE06's without it. Only each route's highest saddle was repeated.", "search": "The learned potential PET-OMat-S v1.0.0, corrected to this case's 27 r²SCAN+rVV10 points, proposed the structures. From 8 unlike places it found 2 sites and traced 3 paths between sites. Exchange with the surface's atoms isn't covered. Every energy here is DFT's, but which sites a saddle joins, and the stability of each point in other directions, rest on that corrected potential. Two uncorrected potentials also relaxed starts on and between the surface's caps. DFT tried 1 proposal of theirs, which gave no site under the lowest until then. One more round let routes stop at minima beneath the surface that lie above the lowest site, and gave no clearly lower route on the corrected potential.", "left_out": "The energies have no zero-point or thermal part, and no spin–orbit coupling. The cell is neutral, and the surface has no defects but those named."}, "known_errors": ["Against 87 measured barriers on flat faces, mostly of metals, r²SCAN+rVV10's median error is 26% (0.08 eV), more often too high than too low, which misses our mark of 20%. Between cases that share an adatom or a substrate and differ by over 0.1 eV, it has the right order in 169 of 186 pairs, with a mean error of 47% of the mean difference. The measurements have errors too, and those of different laboratories sometimes differ severalfold. Only 9 of them aren't on metals (Ge(001), Si(001), TiO2(110), graphene), and there the median error is 31% (0.09 eV), or 26% in PBEsol.", "Against 26 measured adsorption energies of metal atoms, nearly all on metals, r²SCAN+rVV10's median error is 26% (0.53 eV; always guessing the measured median gives 15%), and it binds too strongly in 21. That misses our mark of 10%.", "A harder search from other starts, begun on another potential, was made for 19 random cases of this sort (4 slower ones, on the less symmetric faces above all, had not ended, and may do worse). It changed 1 of 18 barriers by over 0.03 eV (+0.12 eV), and 3 more had a value in only one of the searches. Rearranged structures are only met by chance, and it met one over 0.1 eV below the usual search's lowest in 4 of those cases. In one its lowest site was 0.1 eV (3%) lower.", "Thicker or wider slabs of this sort weren't tried with an adatom."], "meanings": "An adsorption energy is from the clean slab and the free atom, and is negative where the atom binds. A barrier for hopping is the highest saddle on the lowest route that was found from the adatom's lowest site to a copy of it, less that site's energy. A structure counts as rearranged, and not as a site, if an atom of the slab has left its place, or if the adatom lies over 2 Å below where it would touch the slab from above (by covalent radii). The capping Cl isn't counted in that height, so a site may lie between the caps or under them. At a site no such Cl has come off the slab.", "doubts": ["Some of these results are doubtful; see the notes after them."], "energies_eV": {"barrier for hopping, in the easiest direction": {"r²SCAN+rVV10": 0.41, "rev-vdW-DF2": 0.412, "PBEsol": 0.633, "HSE06": 0.168}, "adsorption energy": {"r²SCAN+rVV10": -3.047, "rev-vdW-DF2": -3.142, "PBEsol": -3.972, "HSE06+D3(BJ)": -2.758}, "adsorption energy in the rearranged structure": {"r²SCAN+rVV10": -4.005}}, "agreement_between_methods": ["The barrier for hopping spans 0.465 eV among these 4 methods, or 115% of their mean size.", "The adsorption energy spans 1.214 eV among these 4 methods, or 38% of their mean size.", "They agree on the sign of each energy that more than one of them gives."], "routes_in_r²SCAN+rVV10": {"barrier for hopping, in the easiest direction": "Routes of this height span the whole plane. On the corrected potential one of them has 1 move, of 3.8 Å, and advances by (1.9, -3.3) Å."}, "sites_and_saddles_in_r²SCAN+rVV10": {"lowest site": {"nearest_neighbours_A": "3 Cl at 2.48, 1 Si at 2.55, 2 Si at 2.56, 3 Si at 2.78", "height_over_the_clean_slab's_outermost_atom_A": -1.2, "most_displaced_atom_of_the_slab": "Si, by 0.22 Å", "adatom's_Bader_charge_e": 1.16, "adatom's_Hirshfeld_moment_muB": 2.63, "cell's_moment_muB": 4.0, "atoms_around_the_adatom_A": "V 0.00 0.00 0.00; Cl 0.00 -2.21 1.13; Cl -1.91 1.10 1.13; Cl 1.91 1.10 1.13; Si -2.01 1.16 -1.06; Si 0.00 -2.33 -1.06; Si 2.02 1.16 -1.06; Si 1.93 -1.11 -1.66; Si 0.00 2.23 -1.66; Si -1.93 -1.12 -1.66"}, "saddle of the hop": {"energy_over_the_lowest_site_eV": 0.41, "nearest_neighbours_A": "2 Cl at 2.40, 1 Cl at 2.49, 2 Si at 2.71, 1 Si at 2.92", "height_over_the_clean_slab's_outermost_atom_A": -0.54, "most_displaced_atom_of_the_slab": "Cl, by 0.33 Å", "adatom's_Hirshfeld_moment_muB": 3.07, "cell's_moment_muB": 4.0, "adatom's_rough_share_of_the_motion_along_the_path": 0.77, "atoms_around_the_adatom_A": "V 0.00 0.00 0.00; Cl -0.55 -2.28 0.51; Cl 1.70 1.62 0.51; Cl -2.11 1.22 0.53; Si -0.37 -2.09 -1.69; Si 1.62 1.36 -1.69; Si 1.59 -0.92 -2.27; Si -2.21 1.28 -1.63; Si -2.28 -0.94 -2.35; Si -0.32 2.45 -2.35; Cl 3.43 -1.98 0.53"}, "rearranged structure": {"energy_over_the_lowest_site_eV": -0.958, "nearest_neighbours_A": "1 Cl at 2.20, 1 Cl at 2.53, 1 Cl at 2.54, 1 Si at 2.54", "height_over_the_clean_slab's_outermost_atom_A": 0.4, "most_displaced_atom_of_the_slab": "Cl, by 2.02 Å, with its neighbours 1 V at 2.20 Å", "adatom's_Hirshfeld_moment_muB": 2.67, "cell's_moment_muB": 3.0, "highest_filled_and_lowest_empty_level_at_the_sampled_k_points_from_the_vacuum_eV": {"r²SCAN+rVV10": [-5.58, -4.83]}, "atoms_around_the_adatom_A": "V 0.00 0.00 0.00; Cl 1.29 0.78 1.61; Cl -2.42 0.62 -0.43; Cl -0.67 -2.41 -0.43; Si 1.04 0.60 -2.24; Si -2.68 0.66 -2.57; Si -0.76 -2.65 -2.57; Si -0.73 1.74 -3.29; Si 1.14 -1.50 -3.29; Cl -0.77 3.90 -0.42; Cl 3.00 -2.61 -0.42"}}, "clean_surface": {"band_edges_on_a_Γ_centred_3x3_mesh_from_the_vacuum_eV": {"r²SCAN+rVV10": [-5.93, -4.74], "HSE06+D3(BJ)": [-6.26, -4.64]}, "the_same_at_the_k_points_of_the_adatom's_runs,_which_can_miss_the_edges": {"r²SCAN+rVV10": [-5.93, -4.74], "HSE06+D3(BJ)": [-6.26, -4.64]}}, "free_atom": {"moment_muB": {"r²SCAN+rVV10": 5.0, "rev-vdW-DF2": 5.0, "PBEsol": 5.0, "HSE06+D3(BJ)": 5.0}, "has_fractional_occupations_in": ["rev-vdW-DF2", "PBEsol"], "note": "Each is that method's lowest state, while the real atom has 3 unpaired electrons (by ASE's table)."}, "notes_on_the_results": {"doubts": ["r²SCAN+rVV10 converged on a lower minimum than the one given, which the search's last paths don't include, so it may have missed a lower site.", "The search met a structure in which the atom has gone beneath the surface, or displaced or reacted with its atoms, and which is 0.96 eV lower in r²SCAN+rVV10. So any barriers are those of a metastable adatom, and the barrier to that structure, which wasn't calculated, may be lower.", "In r²SCAN+rVV10 a path between sites that is lower than the hop leads down into a rearranged structure, on the corrected potential. It wasn't counted as a hop, so the atom may well sink or react before it hops, and no rates are given.", "In r²SCAN+rVV10 the lowest site and saddle of the hop have partly filled or nearly touching levels, so the energy and moment there may depend on the cell and the k-mesh, and no polaron was sought.", "For the lowest site, the program warned in HSE06+D3(BJ) of excitonic instability.", "For the lowest site and saddle of the hop, the program warned in HSE06+D3(BJ) that the state's uneven filling of the k-points may be an artefact of exact exchange.", "In HSE06+D3(BJ) the lowest site and saddle of the hop have partly filled or nearly touching levels, so the energy and moment there may depend on the cell and the k-mesh, and no polaron was sought."]}, "run_times": ["r²SCAN+rVV10 relaxation of a clean slab (72 atoms): 63 s on 16 vCPUs (AMD EPYC).", "search for sites and paths on the learned potential PET-OMat-S v1.0.0 (73 atoms): 175 s on 8 vCPUs (AMD EPYC).", "r²SCAN+rVV10 single points that steer the search in the DFT code, 5 runs (73 atoms): 13 to 20 s each on one H100.", "search for sites and paths on the learned potential PET-OMat-S v1.0.0, corrected to the DFT points so far, 6 runs (73 atoms): 141 to 530 s each on 8 vCPUs (AMD EPYC, Intel Xeon).", "r²SCAN+rVV10 points that settle a minimum, and its search for lower states, in the DFT code, 4 runs (73 atoms): 31 to 37 s each on one H100.", "r²SCAN+rVV10 points that settle a saddle, and its search for lower states, in the DFT code, 3 runs (73 atoms): 37 to 43 s each on one H100.", "search for sites between the caps, on the learned potential PET-OMat-S v1.0.0 (73 atoms): 41 s on 16 vCPUs (AMD EPYC).", "search for sites between the caps, on the learned potential PET-MAD-S v1.6.0 (73 atoms): 81 s on 16 vCPUs (AMD EPYC).", "r²SCAN+rVV10 single point of a clean slab, with the search for lower states, in the DFT code (72 atoms): 93 s on 16 vCPUs (AMD EPYC).", "r²SCAN+rVV10 states of a free atom in the DFT code (1 atoms): 96 s on 8 vCPUs (AMD EPYC).", "r²SCAN+rVV10 single point of a clean slab, for its band edges, in the DFT code (72 atoms): 9 s on one H200.", "r²SCAN+rVV10 single points for the adatom's vibrations in the DFT code, 2 runs (73 atoms): 23 to 29 s each on one H100.", "rev-vdW-DF2 relaxation of a clean slab, 2 runs (72 atoms): 29 to 135 s each on 16 vCPUs (AMD EPYC).", "rev-vdW-DF2 single point of a clean slab, with the search for lower states, in the DFT code (72 atoms): 70 s on 16 vCPUs (AMD EPYC).", "rev-vdW-DF2 states of a free atom in the DFT code (1 atoms): 82 s on 8 vCPUs (AMD EPYC).", "rev-vdW-DF2 points that settle a minimum, and its search for lower states, in the DFT code (73 atoms): 27 s on one H100.", "rev-vdW-DF2 points that settle a saddle, and its search for lower states, in the DFT code (73 atoms): 40 s on one H100.", "PBEsol relaxation of a clean slab, 2 runs (72 atoms): 15 to 85 s each on 16 vCPUs (AMD EPYC).", "PBEsol single point of a clean slab, with the search for lower states, in the DFT code (72 atoms): 77 s on 16 vCPUs (AMD EPYC).", "PBEsol states of a free atom in the DFT code (1 atoms): 27 s on 8 vCPUs (AMD EPYC).", "PBEsol points that settle a minimum, and its search for lower states, in the DFT code (73 atoms): 24 s on one H100.", "PBEsol points that settle a saddle, and its search for lower states, in the DFT code (73 atoms): 30 s on one H100.", "HSE06+D3(BJ) single point of a clean slab, with the search for lower states, in the DFT code (72 atoms): 25 s on one H200.", "HSE06+D3(BJ) states of a free atom in the DFT code (1 atoms): 191 s on 8 vCPUs (Intel Xeon).", "HSE06+D3(BJ) single point of a clean slab, for its band edges, in the DFT code (72 atoms): 11 s on one H200.", "HSE06+D3(BJ) single points, with the search for lower states, in the DFT code (73 atoms): 68 s on one H100."]}